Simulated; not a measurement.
{"formula": "Mg2ZrSnO6", "space_group": "R3", "property": "spin–orbit splittings at the band edges", "method": {"name": "r²SCAN with spin–orbit coupling", "program": "dft", "known_error": "In our tests on 11 semiconductors with no atom heavier than tellurium, r²SCAN's split-off energies were typically 5% under the measured ones (in Carrier and Wei, arXiv:cond-mat/0403409), while its gaps are usually too narrow, and its spin splittings have had only one test against measurement (Sakano et al., arXiv:1205.3005)."}, "notes": ["The bands, and so the gap, were made self-consistent with spin–orbit coupling, with no atom moved.", "Coordinates of k are in the reciprocal axes of the conventional cell.", "The remaining notes are on the crystal's structure and ground state.", "The gap in r²SCAN is typically 20 to 30% too narrow, by our tests."], "structure": {"cell": {"a": 5.262, "c": 14.176}, "sites": [["Mg", "3a", 0, 0, 0], ["Mg", "3a", 0, 0, 0.4961], ["Zr", "3a", 0, 0, 0.2098], ["Sn", "3a", 0, 0, 0.7063], ["O", "9b", 0.0338, 0.3601, 0.7713], ["O", "9b", 0.0349, 0.6695, 0.2725]], "relaxed_in": "r²SCAN", "starting_structure": "a calculated one from the Alexandria database"}, "values": {"r²SCAN_gap_without_the_coupling_eV": 4.8, "r²SCAN_gap_with_the_coupling_eV": 4.8, "valence_top_at": "near k = (0.35, 0.21, 0.3)", "conduction_bottom_at": "Γ", "valence_spin_splitting_meV": 16, "conduction_spin_splitting_meV": 0, "conduction_spin_splitting_coefficient_α_eV_Å": "under 0.05"}, "ground_state": {"method": "r²SCAN", "program": "dft", "energy_above_hull_meV_per_atom": 35, "magnetic_order": "none"}, "notes_on_the_results": {"notes": ["Without the coupling, neither edge is a threefold level that lies clear of the other bands, so no split-off energy is given.", "Spins at the valence edge: the band's two branches lie 16 meV apart. The edge is a valley away from the k-points at which time reversal makes them meet, so it has no linear coefficient. Of such points the band comes nearest to the edge at the zone-boundary point k = (0, 0, 1.5), 34 meV lower, near which its branches part by 2αk, with α of 0.18 eV Å along [0 0 1] and next to nothing across it.", "Spins at the conduction edge: the band's two branches lie within 1 meV of each other. Near Γ they have no splitting that is linear in k, or one with a coefficient under 0.05 eV Å."]}, "run_times": {"this_property": ["r²SCAN+SOC single point with band energies (10 atoms, 98 k-points, with a search for the band edges over many further k-points): 15 s on 16 vCPUs (AMD EPYC)."]}}